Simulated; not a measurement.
{"material": "amorphous Hf₅₆Ta₂₀Si₁₄La₁₀ oxide", "family": "amorphous high-κ oxides", "design": {"base": "Hf", "second": "La", "second_percent": 10, "third": "Si", "third_percent": 14, "fourth": "Ta", "fourth_percent": 20, "nitrogen": 0}, "nominal_atomic_percent": {"Hf": 18.36, "La": 3.28, "O": 67.21, "Si": 4.59, "Ta": 6.56}, "method": "The learned potential PET-MAD-S 1.6 cooled 6 melts of about 101 atoms (starting temperature 4000 to 4400 K) at 87 to 96 K/ps, with its pressure corrected to DFT's, to 45% of their starting temperature, and then to 300 K in a few ps. r²SCAN+rVV10 then relaxed each glass's atoms and volume at 0 K. Springs kept the hot anions from pairing. So fast a quench leaves more disorder than a real glass has, and the composition may really crystallise or unmix. VASP then calculated the cells in r²SCAN+rVV10 at one k-point, without spin. A cell counts as relaxed if no force is over 0.15 eV/Å. A learned potential proposes how the ions follow a strain or a field, and directions in which it slides are pinned. That can leave one cell's modulus a fifth too high. The moduli are Voigt's averages, an upper bound. Neighbours are counted within 1.32 times the cation's usual distance to its three nearest anions, and their means are over the cations. The mean bond length averages each kind of bond's median. The formation energy is from the elements' crystals and molecules, whose runs had their own cutoff and k-meshes, with no correction. The electrons' responses are plain r²SCAN's. The spectrum is of independent electrons on a finer mesh, with the empty bands raised by HSE06's shift. Tauc's line is fitted where α is 30,000 to 200,000 per cm, and no gap is given where it ends well below the cells' lowest transitions. The index is at 633 nm, from ε∞ in a finite field, with that spectrum's dispersion.", "check_against_measurements": {"summary": "Against measurements on dense films and bulk glasses of oxides and oxynitrides, this method's mean error, and its root-mean-square error in a change, were: density 1% low and 5% (45 cases); Young's modulus 18% low and 21% (29 cases); index 1% high and 3% (34 cases); dielectric constant κ 3% low and 37% (76 cases); Tauc gap 13% low and 23% (31 cases, and 1 with no value). Over amorphous materials of all sorts, they were 1% high and 2% for 50 bond lengths, and 1% high and 13% for 53 coordination numbers. No formation energy or thermal conductivity was compared.", "properties": {"density": {"bar": "met", "least_change_taken_as_resolved": "12%"}, "Young's modulus": {"bar": "missed, with an error in a change of 21% (23% among films), against a bar of 11% and 64% for predicting no change", "least_change_taken_as_resolved": "26%"}, "refractive index": {"bar": "missed, with an error in a change of 4.1% among films, against a bar of 3.5% and 19% for predicting no change", "least_change_taken_as_resolved": "7%"}, "dielectric constant κ": {"bar": "missed, with an error in a change of 37% (45% among films), against a bar of 15% and 90% for predicting no change", "least_change_taken_as_resolved": "57%"}, "Tauc gap": {"bar": "missed, with an error in a change of 23%, against a bar of 9% and 39% for predicting no change", "least_change_taken_as_resolved": "26%"}, "mean bond length": {"bar": "missed, with an error in a change of 2.7% among films, against a bar of 2% and 22% for predicting no change", "least_change_taken_as_resolved": "4%"}, "mean coordination number": {"bar": "missed, with an error in a change of 13% (15% among films), against a bar of 10% and 69% for predicting no change", "least_change_taken_as_resolved": "17%"}}}, "density_g_per_cm3": {"mean": 7.765, "standard_error": 0.065, "cells": 6}, "youngs_modulus_gpa": {"mean": 111.507, "standard_error": 5.483, "cells": 6}, "refractive_index": {"mean": 1.994, "standard_error": 0.007, "cells": 4}, "static_dielectric_constant": {"mean": 16.23, "standard_error": 0.398, "cells": 4}, "tauc_gap_ev": {"mean": 5.242, "standard_error": 0.043, "cells": 4}, "mean_coordination": {"mean": 5.98, "standard_error": 0.061, "cells": 6}, "mean_bond_length_angstrom": {"mean": 2.089, "standard_error": 0.007, "cells": 6}, "formation_energy_ev_per_atom": {"mean": -3.477, "standard_error": 0.01, "cells": 6}, "reuss_lower_bound_on_youngs_modulus_gpa": 100.933, "neighbours": {"Hf": {"O": {"number": 6.342, "median_distance_angstrom": 2.107}}, "La": {"O": {"number": 7.4, "median_distance_angstrom": 2.54}}, "O": {"Hf": {"number": 1.725, "median_distance_angstrom": 2.107}, "La": {"number": 0.363, "median_distance_angstrom": 2.54}, "Si": {"number": 0.275, "median_distance_angstrom": 1.631}, "Ta": {"number": 0.554, "median_distance_angstrom": 1.967}}, "Si": {"O": {"number": 4.0, "median_distance_angstrom": 1.631}}, "Ta": {"O": {"number": 5.65, "median_distance_angstrom": 1.967}}}, "spectrum": {"note": "Near and below the gap it includes the defect states that so fast a quench leaves.", "photon_energy_ev": [4.2, 4.7, 5.2, 5.7, 6.2, 6.7, 7.2, 7.7, 8.2], "epsilon_2": [0.0, 0.0, 0.027, 0.311, 1.194, 2.504, 3.677, 4.235, 4.435]}, "notes_on_the_results": {"remarks": ["HSE06's highest filled and lowest empty levels at Γ, which may be a defect's, lie 4.93, 4.87, 5.31, 5.04 eV apart in the cells. It puts the six levels on each side of the gap 1.11 eV further apart, on average, than r²SCAN does.", "Tauc's line is fitted to the cells' mean r²SCAN spectrum of independent electrons, raised by that much, where α is 30,000 to 200,000 cm⁻¹. α first reaches 10,000 cm⁻¹ at 5.40 eV and 100,000 cm⁻¹ at 6.05 eV.", "The cells' own indices are 2.010, 2.003, 1.978, 1.987, and those cells' mean density is 7.683 g/cm³."]}, "run_times": ["melt and quench on the learned potential PET-MAD-S 1.6 (with VASP's single points, to correct its pressure), 6 runs (100 to 104 atoms): 5,978 to 9,154 s each on 4 vCPUs (AMD EPYC, Intel Xeon).", "r²SCAN+rVV10 relaxation in VASP, 6 runs (100 to 104 atoms): 445 to 3,060 s each on 16 vCPUs (AMD EPYC, Intel Xeon).", "r²SCAN response to a field in VASP, 4 runs (100 to 101 atoms): 1,801 to 4,410 s each on 16 vCPUs (AMD EPYC, Intel Xeon).", "r²SCAN+rVV10 force constants in VASP, 4 runs (100 to 101 atoms): 1,037 to 1,229 s each on 16 vCPUs (AMD EPYC, Intel Xeon).", "r²SCAN+rVV10 elastic constants in VASP, 6 runs (100 to 104 atoms): 1,307 to 2,893 s each on 16 vCPUs (AMD EPYC).", "HSE06 levels in VASP, 4 runs (100 to 101 atoms): 357 to 463 s each on 16 vCPUs (AMD EPYC).", "r²SCAN optical spectrum in VASP, 4 runs (100 to 101 atoms): 870 to 1,118 s each on 16 vCPUs (AMD EPYC, Intel Xeon)."]}